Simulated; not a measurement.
{"material": "amorphous Y₀.₆Er₀.₄O₁.₅ on SiGe", "family": "amorphous insulators on silicon, germanium and other cubic channels", "design": {"channel": "SiGe", "host": "Y", "guest": "Er", "share": 0.4, "nitrogen": 0}, "what": "one cell of amorphous Y₀.₆Er₀.₄O₁.₅", "formula": "Er16Y24O60", "method": "Quenched from the melt with the learned potential PET-MAD, which also gave the vibrations, and relaxed with its cell in r²SCAN (our DFT code). The gap with vibrations is from one snapshot, so its difference from the gap at rest is noisy. A gap is at Γ. It passes over one filled level for every 20 anions, and up to as many empty ones that are spread over fewer than ten atoms. The optical permittivity is from r²SCAN in VASP.", "check_against_measurements": {"summary": "This method failed its check, against internal photoemission from one group on 12 channels and photoemission from seven groups on silicon. Between channels, a change in the insulator's conduction edge over the channel's valence edge was 0.68 eV off (root mean square), where 0.5 was allowed and predicting no change gives 0.70. A change of insulator was 0.69 eV off for electrons, against 0.64, and 0.87 for holes, against 0.92. Without silica, both were about twice as far off as predicting no change. Against internal photoemission, the conduction edges of insulators other than silica lay 0.5 eV too low on silicon, on average, and 0.5 eV too high on germanium. Barriers for holes were 0.7 eV too high on average, and Al₂O₃'s and HfO₂'s on silicon 0.9 to 2.3 eV too high. Nine of the alloy channels weren't compared, SiGe among them. The channel's gap, which the barrier for electrons subtracts, is unchecked, as are the density, the permittivity and the bonds.", "properties": {}}, "known_limit": "Where our DFT code holds a lanthanide's 4f shell in the core, it uses pslibrary's PAW files with an added f projector. That projector was set by agreement with VASP, so a repeat in VASP isn't wholly independent.", "caveats": ["The learned potential treated Er as Y. DFT has Er with its 4f shell in the core, so the edges leave out any 4f levels.", "By our own rule, a cell is partly crystallised if its cations' strongest Bragg peak is over half a perfect crystal's. Glassy ones have 0.15 to 0.4 of it, and some lie between.", "The hybrid's gaps of these glasses can miss those of real films by about 2 eV either way. Silica's is 9.9 eV against a measured 8.9 (Afanas'ev and Stesmans, 2000)."], "quench_ps": 14.1, "partly_crystallised": true, "density_g_cm3": 6.364, "optical_permittivity_zz": 3.692, "gap_ev": {"r2scan": 4.082, "hse06": 5.069, "dielectric_dependent_pbe0": 5.986, "dielectric_dependent_pbe0_with_vibrations": 5.842}, "cations": {"Er": {"anions_around": 6.0, "median_bond_angstrom": 2.237}, "Y": {"anions_around": 6.083, "median_bond_angstrom": 2.284}}, "largest_force_left_ev_angstrom": 0.026, "structure_from_learned_potential": {"lattice_angstrom": [[11.558, 0.0, 0.0], [0.0, 11.558, 0.0], [0.0, 0.0, 11.558]], "sites_fractional": [["O", 0.2185, 0.4265, 0.1009], ["Er", 0.9856, 0.5837, 0.1725], ["Y", 0.3838, 0.7941, 0.4979], ["Er", 0.0496, 0.3229, 0.0744], ["O", 0.6849, 0.4782, 0.9869], ["O", 0.0716, 0.6757, 0.3131], ["O", 0.8175, 0.9661, 0.0394], ["Er", 0.6205, 0.4068, 0.6127], ["Er", 0.9131, 0.9066, 0.6297], ["Y", 0.2591, 0.5763, 0.9687], ["O", 0.348, 0.1468, 0.6027], ["O", 0.1745, 0.1555, 0.4003], ["Er", 0.8278, 0.1441, 0.1194], ["Y", 0.5457, 0.1113, 0.9776], ["O", 0.1664, 0.65, 0.8246], ["O", 0.5495, 0.4734, 0.301], ["O", 0.5587, 0.7075, 0.4712], ["O", 0.1605, 0.1946, 0.9779], ["Y", 0.0111, 0.1115, 0.8367], ["O", 0.32, 0.6404, 0.3783], ["Y", 0.6879, 0.1184, 0.3898], ["Er", 0.3142, 0.5251, 0.5334], ["O", 0.6225, 0.562, 0.7263], ["O", 0.8953, 0.4904, 0.7434], ["O", 0.5081, 0.8801, 0.6267], ["Y", 0.9532, 0.8053, 0.3523], ["O", 0.8116, 0.7496, 0.4671], ["Y", 0.6583, 0.8621, 0.5178], ["O", 0.8611, 0.7519, 0.1857], ["Er", 0.999, 0.3507, 0.6481], ["O", 0.0172, 0.4218, 0.2621], ["O", 0.9614, 0.3032, 0.4755], ["Y", 0.9858, 0.8518, 0.0512], ["O", 0.3212, 0.9002, 0.3548], ["O", 0.6428, 0.3218, 0.7825], ["O", 0.6051, 0.0326, 0.8137], ["O", 0.4309, 0.3892, 0.6044], ["Er", 0.3741, 0.5044, 0.2377], ["O", 0.9925, 0.1977, 0.1982], ["O", 0.8762, 0.2434, 0.741], ["O", 0.316, 0.3851, 0.3774], ["Y", 0.132, 0.3361, 0.3898], ["Y", 0.4659, 0.7776, 0.0414], ["O", 0.7511, 0.4968, 0.4913], ["Y", 0.8492, 0.3913, 0.3545], ["O", 0.7236, 0.7972, 0.6942], ["Er", 0.0334, 0.0608, 0.3117], ["O", 0.3832, 0.1588, 0.8599], ["O", 0.122, 0.2095, 0.7077], ["Er", 0.7229, 0.1405, 0.6977], ["O", 0.7843, 0.5188, 0.2159], ["O", 0.622, 0.2297, 0.5385], ["Y", 0.7118, 0.8903, 0.1924], ["O", 0.607, 0.9434, 0.3447], ["O", 0.9504, 0.4781, 0.996], ["O", 0.39, 0.1298, 0.0969], ["O", 0.3396, 0.6561, 0.127], ["O", 0.9159, 0.2286, 0.9717], ["O", 0.8652, 0.7425, 0.9368], ["Er", 0.4369, 0.0043, 0.2431], ["O", 0.4675, 0.4074, 0.0727], ["O", 0.3484, 0.898, 0.8622], ["O", 0.0701, 0.9753, 0.7039], ["O", 0.748, 0.2602, 0.2692], ["O", 0.6209, 0.7584, 0.9296], ["Y", 0.8043, 0.6347, 0.6339], ["Y", 0.6587, 0.6174, 0.3457], ["Y", 0.1719, 0.0527, 0.5654], ["Y", 0.2633, 0.0188, 0.9901], ["O", 0.0987, 0.9444, 0.929], ["Er", 0.2301, 0.7736, 0.241], ["Y", 0.5244, 0.4652, 0.8841], ["O", 0.9625, 0.7322, 0.6928], ["Er", 0.3243, 0.2907, 0.0176], ["O", 0.3644, 0.6685, 0.6417], ["Er", 0.7423, 0.8895, 0.8695], ["O", 0.1703, 0.4109, 0.5767], ["O", 0.7601, 0.0242, 0.5483], ["Er", 0.8104, 0.3632, 0.8843], ["Y", 0.5212, 0.7183, 0.7461], ["O", 0.3263, 0.8937, 0.1161], ["Y", 0.4262, 0.2485, 0.4613], ["O", 0.6756, 0.2295, 0.0355], ["O", 0.5087, 0.1583, 0.3279], ["O", 0.4327, 0.6335, 0.9032], ["O", 0.3325, 0.4097, 0.8657], ["O", 0.0907, 0.6861, 0.0511], ["O", 0.2777, 0.9104, 0.623], ["Y", 0.6376, 0.3806, 0.1545], ["O", 0.8346, 0.0181, 0.2805], ["O", 0.8525, 0.0125, 0.7778], ["O", 0.0205, 0.9487, 0.4694], ["Y", 0.9876, 0.6206, 0.8571], ["Y", 0.4225, 0.0117, 0.7246], ["Er", 0.7378, 0.6478, 0.047], ["O", 0.6117, 0.7187, 0.1749], ["Y", 0.1847, 0.8309, 0.7691], ["O", 0.5644, 0.958, 0.0911], ["O", 0.0713, 0.9047, 0.2163], ["Y", 0.295, 0.2882, 0.7242]]}, "structure_after_r2scan": {"lattice_angstrom": [[11.538, 0.122, -0.122], [0.122, 11.495, -0.011], [-0.122, -0.011, 11.354]], "sites_fractional": [["O", 0.2177, 0.4245, 0.1082], ["Er", 0.9865, 0.5865, 0.1733], ["Y", 0.3912, 0.7933, 0.4898], ["Er", 0.0456, 0.3253, 0.0762], ["O", 0.6847, 0.4789, 0.9849], ["O", 0.0774, 0.6707, 0.3167], ["O", 0.8064, 0.9682, 0.0416], ["Er", 0.6223, 0.4109, 0.6092], ["Er", 0.9205, 0.9072, 0.6416], ["Y", 0.2637, 0.5712, 0.9727], ["O", 0.3478, 0.1534, 0.6007], ["O", 0.1705, 0.1491, 0.3971], ["Er", 0.8256, 0.1453, 0.1176], ["Y", 0.5403, 0.1074, 0.9803], ["O", 0.1694, 0.6426, 0.8267], ["O", 0.5497, 0.4703, 0.3059], ["O", 0.5654, 0.6959, 0.4912], ["O", 0.1567, 0.2104, 0.97], ["Y", 0.01, 0.1176, 0.8424], ["O", 0.3248, 0.6378, 0.3776], ["Y", 0.6869, 0.1177, 0.3894], ["Er", 0.3085, 0.527, 0.5336], ["O", 0.6298, 0.5612, 0.7264], ["O", 0.9005, 0.4918, 0.7434], ["O", 0.5128, 0.8776, 0.6298], ["Y", 0.9584, 0.8009, 0.3606], ["O", 0.8053, 0.7424, 0.4557], ["Y", 0.6632, 0.8625, 0.5215], ["O", 0.8636, 0.7494, 0.1867], ["Er", 0.9996, 0.3498, 0.6456], ["O", 0.0158, 0.4217, 0.2588], ["O", 0.9671, 0.2988, 0.4729], ["Y", 0.9817, 0.8559, 0.0566], ["O", 0.3251, 0.8925, 0.3436], ["O", 0.647, 0.3241, 0.7789], ["O", 0.6067, 0.0363, 0.8129], ["O", 0.4334, 0.4002, 0.6078], ["Er", 0.3744, 0.5013, 0.2409], ["O", 0.9919, 0.1967, 0.1975], ["O", 0.8758, 0.2483, 0.7366], ["O", 0.3146, 0.3878, 0.3813], ["Y", 0.1339, 0.3314, 0.3848], ["Y", 0.4645, 0.7755, 0.0397], ["O", 0.7559, 0.4917, 0.4924], ["Y", 0.8512, 0.3894, 0.3515], ["O", 0.7391, 0.8004, 0.6954], ["Er", 0.0257, 0.0591, 0.3155], ["O", 0.3795, 0.1575, 0.8597], ["O", 0.119, 0.2088, 0.704], ["Er", 0.7242, 0.1438, 0.7009], ["O", 0.7836, 0.5201, 0.2148], ["O", 0.6227, 0.2326, 0.5392], ["Y", 0.7107, 0.8884, 0.1945], ["O", 0.6038, 0.9393, 0.3473], ["O", 0.9497, 0.485, 0.9966], ["O", 0.3808, 0.1275, 0.0977], ["O", 0.3441, 0.6538, 0.1295], ["O", 0.9074, 0.2385, 0.9738], ["O", 0.8637, 0.7457, 0.9358], ["Er", 0.433, 0.0025, 0.2404], ["O", 0.4638, 0.4083, 0.0723], ["O", 0.3459, 0.8932, 0.8516], ["O", 0.0823, 0.9649, 0.7168], ["O", 0.7486, 0.2587, 0.2688], ["O", 0.6208, 0.7611, 0.9248], ["Y", 0.8083, 0.6332, 0.6294], ["Y", 0.6598, 0.617, 0.3478], ["Y", 0.1672, 0.0572, 0.5698], ["Y", 0.2583, 0.0181, 0.9821], ["O", 0.0791, 0.9764, 0.9607], ["Er", 0.2287, 0.7711, 0.2345], ["Y", 0.5234, 0.4582, 0.8798], ["O", 0.9732, 0.7276, 0.6806], ["Er", 0.3202, 0.2901, 0.019], ["O", 0.3428, 0.681, 0.6417], ["Er", 0.741, 0.8927, 0.8689], ["O", 0.1709, 0.4107, 0.5797], ["O", 0.7611, 0.0246, 0.5524], ["Er", 0.8141, 0.3745, 0.8766], ["Y", 0.5254, 0.7162, 0.7455], ["O", 0.3199, 0.8906, 0.1086], ["Y", 0.4316, 0.2524, 0.4628], ["O", 0.6662, 0.2238, 0.0416], ["O", 0.5056, 0.155, 0.3272], ["O", 0.4343, 0.6303, 0.8986], ["O", 0.3311, 0.4083, 0.8675], ["O", 0.0923, 0.6891, 0.0558], ["O", 0.2857, 0.9168, 0.6045], ["Y", 0.6366, 0.3818, 0.153], ["O", 0.8318, 0.02, 0.2813], ["O", 0.854, 0.0153, 0.7832], ["O", 0.015, 0.9512, 0.478], ["Y", 0.9914, 0.6254, 0.8583], ["Y", 0.4227, 0.0134, 0.7206], ["Er", 0.7392, 0.6469, 0.0447], ["O", 0.6147, 0.7156, 0.1721], ["Y", 0.2079, 0.8043, 0.7369], ["O", 0.5558, 0.9531, 0.0947], ["O", 0.068, 0.9005, 0.2284], ["Y", 0.2895, 0.2923, 0.7219]]}, "run_times": ["r²SCAN and HSE06 on the channel's crystal in our DFT code (8 atoms): 40 s on 16 vCPUs (AMD EPYC).", "melt, quench and vibrations of the glass with PET-MAD, 6 runs (100 atoms): 2,174 to 2,250 s each on 4 vCPUs (AMD EPYC).", "r²SCAN relaxation of the glass in our DFT code, 6 runs (100 atoms): 109 to 441 s each on 16 vCPUs (AMD EPYC, Intel Xeon).", "levels of the glass in our DFT code, once with HSE06 and twice with dielectric-dependent PBE0, 6 runs (100 atoms): 219 to 550 s each on 16 vCPUs (AMD EPYC, Intel Xeon).", "melt and quench of the insulator on the channel with PET-MAD, 10 runs (219 atoms): 588 to 1,283 s each on 16 vCPUs (AMD EPYC, Intel Xeon).", "r²SCAN relaxation of the stack in our DFT code, 10 runs (219 atoms): 233 to 487 s each on 16 vCPUs (AMD EPYC, Intel Xeon)."]}